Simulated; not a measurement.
{"series": "the Si 2p line of Si that is bonded to two N and two O at an interface, from that of the Si there, by the stack", "what_changes": "the stack, and the atom's own place and strain", "about": "These values are gathered from the members' own records, and the series may have further members that aren't given here. A pair of members is compared in the methods that have both. The methods disagree on it if two put it in opposite orders, each by more than any stated margin, and it's otherwise too close to tell if one is within that margin. Signs are counted likewise. A percentage is null where the mean size is within the margin. Agreement between methods doesn't show that they're right.", "quantities": [{"quantity": "its shift, in eV", "methods_and_checks": ["XPS binding energies by ΔSCF in VASP 6.6.1, with plane waves to 420 eV and PAW potentials, in the screened hybrid HSE06, the meta-GGA r²SCAN and the GGA PBEsol, each self-consistent. A binding energy is the total energy with one core electron taken from one atom, less the ground state's, with the atoms held. The valence electrons relax about the hole. The hole is spherical and has no spin, and the other core electrons are frozen, so there are no multiplets, spin–orbit splittings, satellites or widths. The structures were relaxed beforehand in our DFT code's HSE06. The runs have the one k-point (¼, ¼, ¼). The electron leaves the cell, and the hole's periodic images are removed by this study's own solution of Komsa and Pasquarello's model, with the layers' calculated optical permittivities. That leaves a lone hole at its nearest interface, with the thick layer on each side going on for ever, and with any layer of under 8.5 Å between them as it is. No layer has free carriers. Each binding energy is calculated as a difference from the same line in a gas, and put on an absolute scale by the measured Si 2p at 107.3 eV in SiH₄ (as given in Ozaki, arXiv:1607.05544, 2016). A shift uses no measured value. The valence edge of Si is its bulk's, at the layer's middle in the clean stack, in each functional's own bands, and a crystal's includes spin–orbit coupling. Its distance from this cell's last filled level is our DFT code's, with r²SCAN's for PBEsol. A measurement from the Fermi level is higher by that level's height over the edge. Against measurements, this study's HSE06 values (r²SCAN's at metals) were off on average by 0.32 eV (28.4%) in 55 shifts of atoms at interfaces or defects (with the right sign in 50 of the 51 of 0.3 eV or more), 0.33 eV (12.1%) in 16 shifts between layers (with the right sign in 16 of the 16 of 0.3 eV or more) and 0.42 eV (42% of a typical shift of 1 eV) in 38 lines counted from another element's or from a metal's Fermi level. Our marks are 25% with nine right signs in ten for each of the first two groups, and 0.5 eV for the third. By those, the first misses. Without GeO₂'s values, whose miss led us to change Ge's PAW file, the first group was 0.29 eV (26.6%) off, and the first misses. 49 more measured values have no calculated one. A measured peak's assignment to a bonding is itself often inferred, and some were measured on another shell, as Ga's and Ge's 3d. Of the shifts in the first two groups, Si's 36 were 0.20 eV (10.8%) off. As a test of the frozen core, HSE06's shifts between gas molecules were set against all-electron ΔSCF in PySCF: Si 2p was, on average over 5 shifts, 0.26 eV (12%) too large. Each value is one atom's, in one small model, and atoms of one bonding differ by a few tenths of an eV in a glass. The core is frozen but for the hole."], "members": [{"member": "Si125 in a stack of HfO₂/nitrided SiO₂ on Si(001), 1.5 Å into the amorphous SiO₂ from interface 2", "HSE06": 2.64, "r²SCAN": 2.71, "PBEsol": 2.4}, {"member": "Si150 in a stack of nitrided SiO₂ on Si(110), 2.1 Å into the amorphous SiO₂ from interface 1", "HSE06": 3.12, "r²SCAN": 3.23, "PBEsol": 2.89}, {"member": "Si157 in a stack of nitrided SiO₂ on Si(001), 1.2 Å into the amorphous SiO₂ from interface 1", "HSE06": 3.23, "r²SCAN": 3.33, "PBEsol": 2.97}, {"member": "Si160 in a stack of nitrided SiO₂ on Si(110), 0.8 Å into the amorphous SiO₂ from interface 2", "HSE06": 2.43, "r²SCAN": 2.54, "PBEsol": 2.23}, {"member": "Si184 in a stack of HfO₂/nitrided SiO₂ on Si(001), 1.1 Å into the amorphous SiO₂ from interface 3", "HSE06": 3.0, "r²SCAN": 3.06, "PBEsol": 2.74}, {"member": "Si184 in a stack of Si₄O₅N₂ on Si(001), 1.7 Å into the amorphous Si₄O₅N₂ from interface 2", "HSE06": 2.72, "r²SCAN": 2.84, "PBEsol": 2.5}], "agreement": {"margin": 0.1, "all methods": {"on_each_member's_sign": {"agree": 6, "disagree": 0}, "on_each_pair's_order": {"agree": 13, "disagree": 0, "too_close_to_tell": 2}}, "r²SCAN against HSE06": {"on_each_member's_sign": {"agree": 6, "disagree": 0}, "on_each_pair's_order": {"agree": 13, "disagree": 0, "too_close_to_tell": 2}, "mean_difference": 0.095, "mean_absolute_difference_as_percent_of_the_mean_size": 3.3, "mean_absolute_difference_in_changes_between_members_as_percent_of_their_mean_size": 7.5}, "PBEsol against HSE06": {"on_each_member's_sign": {"agree": 6, "disagree": 0}, "on_each_pair's_order": {"agree": 13, "disagree": 0, "too_close_to_tell": 2}, "mean_difference": -0.235, "mean_absolute_difference_as_percent_of_the_mean_size": 8.2, "mean_absolute_difference_in_changes_between_members_as_percent_of_their_mean_size": 7.5}}}]}